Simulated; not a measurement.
{"formula": "Sr2Au3Al4Si", "space_group": "P-4m2", "property": "Mössbauer parameters", "of": {"nucleus": "197Au"}, "method": {"name": "r²SCAN", "program": "dft", "known_error": "Those of linear gold(I) were 11 to 38% too small, and those of square-planar gold(III) up to 1.9 mm/s off, most of all where the measured one is near zero."}, "notes": ["Spin–orbit coupling is left out, which can move the gradients at and beside Au. In our tests it moved some heavy elements' by next to nothing, and Bi's in Bi₂Se₃ by over half.", "The line was fitted to shifts from −1.47 to +2.45 mm/s, so one outside that range may be further off."], "caution": "Some of these results are doubtful; see the notes after them.", "structure": {"cell": {"a": 4.43, "c": 10.662}, "sites": [["Sr", "2g", 0, 0.5, 0.2466], ["Au", "1a", 0, 0, 0], ["Au", "2g", 0, 0.5, 0.6293], ["Al", "1c", 0.5, 0.5, 0.5], ["Al", "1d", 0, 0, 0.5], ["Al", "2g", 0, 0.5, 0.8695], ["Si", "1b", 0.5, 0.5, 0]], "relaxed_in": "r²SCAN", "starting_structure": "a calculated one from the Alexandria database"}, "values": {"sites": {"Au1": {"isomer_shift_mm_per_s": null, "quadrupole_splitting_mm_per_s": -1.71, "Vzz_1e21_V_per_m2": -16.1, "asymmetry": 0, "Vzz_axis": "along c"}, "Au2": {"isomer_shift_mm_per_s": null, "quadrupole_splitting_mm_per_s": 0.23, "Vzz_1e21_V_per_m2": 2.07, "asymmetry": 0.47, "Vzz_axis": "at right angles to c"}}}, "ground_state": {"method": "r²SCAN", "program": "dft", "energy_above_hull_meV_per_atom": 48, "magnetic_order": "none"}, "notes_on_the_results": {"notes": ["The parameters are for atoms at rest. Velocities are for the γ ray of 77.3 keV. The splitting has the sign of eQVzz, for the ground level's tabulated quadrupole moment Q of +547 mb (Stone, IAEA, INDC(NDS)-0833, 2021). A site's number counts its element's sites in the structure's order.", "At Au1 the isomer shift comes out as +4.81 mm/s.", "At Au2 the isomer shift comes out as +5.51 mm/s.", "At Au2, a coarser mesh of k-points changes the quadrupole splitting by 0.02 mm/s.", "By Löwdin's projections in the DFT code, Au1's d orbitals hold 9.59 electrons, and dxy + dx²−y² − (dxz + dyz)/2 − dz² is 0.00, with z along the axis of Vzz; Au2's d orbitals hold 9.55 electrons, and dxy + dx²−y² − (dxz + dyz)/2 − dz² is 0.00, with z along the axis of Vzz. These counts move charge from anions to cations, so they compare only between sites with like neighbours, and to about 0.03 electron. A positive imbalance makes Vzz more positive, but uneven p orbitals, which aren't counted, often outweigh it.", "The isomer shift is against a source in Pt, from the density at the nucleus by a straight line that is fitted to the measured shifts of 12 sites. It misses those by nearly a fifth of their range, so the shift isn't given as a value."]}, "run_times": {"this_property": ["r²SCAN single point with electric field gradients (10 atoms, 1,960 k-points): 2.5 min on 4 vCPUs (Intel Xeon).", "r²SCAN single point with electric field gradients on a coarser k-mesh as a check (10 atoms, 864 k-points): 2.2 min on 4 vCPUs (Intel Xeon).", "r²SCAN single point (10 atoms, 432 k-points): 31 s on 4 vCPUs (AMD EPYC).", "Together these used 21 vCPU-minutes."]}}